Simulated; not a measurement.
{"series": "A molecule parts over two of the surface's atoms (the proton's relay: none; the surface: fluorinated α-Al₂O₃(0001), with 5.1 terminal F and 5.1 bridging F per nm²; the site: 1; the cation's halogens: F₂; the atoms to which its halves are drawn: Al and O)", "what_changes": "the etchant", "about": "These values are gathered from the members' own records, and the series may have further members that aren't given here. A pair of members is compared in the methods that have both. The methods disagree on it if two put it in opposite orders, each by more than any stated margin, and it's otherwise too close to tell if one is within that margin. Signs are counted likewise. A percentage is null where the mean size is within the margin. Agreement between methods doesn't show that they're right.", "quantities": [{"quantity": "the adsorption energy, in eV", "methods_and_checks": ["Plane-wave PAW DFT on slabs in VASP 6.6.1, with no zero-point terms. A learned potential proposed the structures, r²SCAN+rVV10 converged them, and any other method is a single point on those. This sort of step hasn't been checked against measurements. Where 17 saddles from the same search were set against experiments, mostly for small molecules on silicon and metals, r²SCAN+rVV10's energy from the gas was off by 0.38 eV on average (70% of their mean size), and too low in 16. These checks, and any counts of repeated searches, are from calculations in our DFT code, another code. The quickest 26 of 28 steps that were searched afresh in both codes had the same sort of outcome, though in one a search found only a part of the path. Their r²SCAN+rVV10 barriers and other energies differed by a mean 0.018 eV (under 2%), and by at most 0.05 eV but for two reaction energies (0.13 and 0.28 eV), whose searches probably found different products. The other 2 weren't compared. RPBE has no dispersion term, so can put a state that dispersion binds, as it does a large adsorbed molecule, far too high. The methods' agreement is therefore also counted without it."], "members": [{"member": "HCl", "r²SCAN+rVV10": -0.46, "HSE06-D3(BJ)": -0.4, "rev-vdW-DF2": -0.38, "RPBE": 0.14}, {"member": "HF", "note": "Its own record lists a doubt.", "r²SCAN+rVV10": -0.92, "HSE06-D3(BJ)": -0.74, "rev-vdW-DF2": -0.74, "RPBE": -0.25}], "agreement": {"margin": 0.03, "all methods but RPBE": {"on_each_member's_sign": {"agree": 2, "disagree": 0}, "on_each_pair's_order": {"agree": 1, "disagree": 0}}, "all methods": {"on_each_member's_sign": {"agree": 1, "disagree": 1}, "on_each_pair's_order": {"agree": 1, "disagree": 0}}, "HSE06-D3(BJ) against r²SCAN+rVV10": {"on_each_member's_sign": {"agree": 2, "disagree": 0}, "on_each_pair's_order": {"agree": 1, "disagree": 0}, "mean_difference": 0.12, "mean_absolute_difference_as_percent_of_the_mean_size": 17.4, "mean_absolute_difference_in_changes_between_members_as_percent_of_their_mean_size": 26.1}, "rev-vdW-DF2 against r²SCAN+rVV10": {"on_each_member's_sign": {"agree": 2, "disagree": 0}, "on_each_pair's_order": {"agree": 1, "disagree": 0}, "mean_difference": 0.13, "mean_absolute_difference_as_percent_of_the_mean_size": 18.8, "mean_absolute_difference_in_changes_between_members_as_percent_of_their_mean_size": 21.7}, "RPBE against r²SCAN+rVV10": {"on_each_member's_sign": {"agree": 1, "disagree": 1}, "on_each_pair's_order": {"agree": 1, "disagree": 0}, "mean_difference": 0.635, "mean_absolute_difference_as_percent_of_the_mean_size": 92.0, "mean_absolute_difference_in_changes_between_members_as_percent_of_their_mean_size": 15.2}}}, {"quantity": "the reaction energy, in eV", "methods_and_checks": ["Plane-wave PAW DFT on slabs in VASP 6.6.1, with no zero-point terms. A learned potential proposed the structures, r²SCAN+rVV10 converged them, and any other method is a single point on those. This sort of step hasn't been checked against measurements. Where 17 saddles from the same search were set against experiments, mostly for small molecules on silicon and metals, r²SCAN+rVV10's energy from the gas was off by 0.38 eV on average (70% of their mean size), and too low in 16. These checks, and any counts of repeated searches, are from calculations in our DFT code, another code. The quickest 26 of 28 steps that were searched afresh in both codes had the same sort of outcome, though in one a search found only a part of the path. Their r²SCAN+rVV10 barriers and other energies differed by a mean 0.018 eV (under 2%), and by at most 0.05 eV but for two reaction energies (0.13 and 0.28 eV), whose searches probably found different products. The other 2 weren't compared. RPBE has no dispersion term, so can put a state that dispersion binds, as it does a large adsorbed molecule, far too high. The methods' agreement is therefore also counted without it."], "members": [{"member": "HCl", "note": "Its path ends as *AlF₂–Cl + H (on 1 O). It's to the lowest product found. The path's own is -0.35 eV in r²SCAN+rVV10. The lowest product also has O121–Al141 parted, which its energy includes. ", "r²SCAN+rVV10": -0.46, "HSE06-D3(BJ)": -0.43, "rev-vdW-DF2": -0.32, "RPBE": 0.18}, {"member": "HF", "note": "Its own record lists a doubt. It's to the lowest product found, which is at another bond or site than the path. The lowest product also has O121–Al141 parted, which its energy includes.", "r²SCAN+rVV10": -0.79, "HSE06-D3(BJ)": -0.66, "rev-vdW-DF2": -0.64, "RPBE": -0.28}], "agreement": {"margin": 0.03, "all methods but RPBE": {"on_each_member's_sign": {"agree": 2, "disagree": 0}, "on_each_pair's_order": {"agree": 1, "disagree": 0}}, "all methods": {"on_each_member's_sign": {"agree": 1, "disagree": 1}, "on_each_pair's_order": {"agree": 1, "disagree": 0}}, "HSE06-D3(BJ) against r²SCAN+rVV10": {"on_each_member's_sign": {"agree": 2, "disagree": 0}, "on_each_pair's_order": {"agree": 1, "disagree": 0}, "mean_difference": 0.08, "mean_absolute_difference_as_percent_of_the_mean_size": 12.8, "mean_absolute_difference_in_changes_between_members_as_percent_of_their_mean_size": 30.3}, "rev-vdW-DF2 against r²SCAN+rVV10": {"on_each_member's_sign": {"agree": 2, "disagree": 0}, "on_each_pair's_order": {"agree": 1, "disagree": 0}, "mean_difference": 0.145, "mean_absolute_difference_as_percent_of_the_mean_size": 23.2, "mean_absolute_difference_in_changes_between_members_as_percent_of_their_mean_size": 3.0}, "RPBE against r²SCAN+rVV10": {"on_each_member's_sign": {"agree": 1, "disagree": 1}, "on_each_pair's_order": {"agree": 1, "disagree": 0}, "mean_difference": 0.575, "mean_absolute_difference_as_percent_of_the_mean_size": 92.0, "mean_absolute_difference_in_changes_between_members_as_percent_of_their_mean_size": 39.4}}}]}